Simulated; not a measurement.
{"formula": "C6H4N4S3", "space_group": "P2_1/c", "property": "Bader charges", "method": {"name": "r²SCAN+rVV10, with Bader's analysis of the density", "program": "our DFT code", "known_error": "In our tests on over 100 crystals, our DFT code's and VASP's mean charges of an element differed by 0.01 e in the median, and by about 0.3 e at most, in perchlorates, where our DFT code's match a calculation with all the electrons."}, "notes": ["Sites are numbered by element in the order of the structure's list, and are given only where an element's atoms differ by 0.05 e or more.", "A Bader charge is not an oxidation state: in a salt it's usually smaller, and in an alloy it also counts how the atoms share the space.", "Our own script averages the atoms' charges, and gives any maximum of the density on a bond between two like atoms of a non-metal or metalloid to those atoms.", "The remaining notes are on the crystal's structure and ground state.", "In a crystal of molecules, the gap in r²SCAN+rVV10 was typically 35 to 45% narrower than by G₀W₀ in our tests."], "values": {"mean_charges_e": {"C": 0.43, "H": 0.16, "N": -1.02, "S": 0.3}, "charges_of_unlike_sites_e": {"C1": 0.29, "C2": 0.32, "C3": -0.01, "C4": 0.0, "C5": 0.99, "C6": 0.97, "N1": -0.74, "N2": -0.74, "N3": -1.31, "N4": -1.3, "S1": 0.26, "S2": 0.4, "S3": 0.23}, "mean_basin_volumes_Å3": {"C": 9.0, "H": 5.2, "N": 18.2, "S": 24.5}}, "structure": {"cell": {"a": 8.421, "b": 14.011, "c": 7.743, "beta": 103.85}, "sites": [["C", "4e", 0.0598, 0.2241, 0.1404], ["C", "4e", 0.2115, 0.1345, 0.7268], ["C", "4e", 0.2073, 0.6413, 0.5619], ["C", "4e", 0.294, 0.5405, 0.131], ["C", "4e", 0.3058, -0.0007, 0.4627], ["C", "4e", 0.3191, 0.6941, 0.4824], ["H", "4e", 0.169, 0.5645, 0.1226], ["H", "4e", 0.1797, 0.682, 0.6712], ["H", "4e", 0.2623, 0.5732, 0.6134], ["H", "4e", 0.3787, 0.6003, 0.1673], ["N", "4e", 0.0151, 0.6996, 0.9364], ["N", "4e", 0.0722, 0.1183, 0.6134], ["N", "4e", 0.3158, 0.0333, 0.3299], ["N", "4e", 0.4078, 0.7345, 0.4149], ["S", "4e", 0.0196, 0.6095, 0.4004], ["S", "4e", 0.2488, 0.2461, 0.2825], ["S", "4e", 0.3565, 0.047, 0.8091]], "relaxed_in": "r²SCAN+rVV10", "starting_structure": "a measured one from the Crystallography Open Database"}, "ground_state": {"method": "r²SCAN+rVV10", "program": "our DFT code", "energy_above_hull_meV_per_atom": 361, "magnetic_order": "none"}, "run_times": {"this_property": ["Our DFT code, r²SCAN+rVV10 single point with Bader charges (68 atoms, 48 k-points): 27 s on 16 vCPUs (AMD EPYC)."]}}